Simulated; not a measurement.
{"formula": "Zr2AlGe", "space_group": "P2_1/m", "property": "relaxed structure and formation energy", "method": {"name": "r²SCAN", "program": "dft", "known_error": "On alloys and other crystals with few anions or none in our tests, it missed measured formation enthalpies by 0.05 eV per atom and volumes by 1.5% on average. Its competing phases and elements may have used one too. Put on one zero, their energies agreed within 0.13 meV per atom in nine of ten, but about one magnetic run in fifty ended in another state."}, "notes": ["A learned potential took the relaxation's first steps, and DFT finished it. No distortion of lower symmetry was looked for, except any that an order of spins or orbitals brings, so the crystal may be unstable against one.", "The hull is built from a list of measured and predicted phases of these elements, in the same method. Most of those were relaxed by a learned potential and then loosely by DFT, which in a few left the potential's cell as it was.", "In our tests the cohesive energies of 22 transition metals missed by 0.4 eV per atom on average, and a compound carries its elements' errors in proportion.", "The states at the Fermi level are averaged over about 0.1 eV.", "A label such as Zr1 counts that element's sites, in the structure's order.", "The formation energy is relative to ω-Zr (lower in r²SCAN than its usual form), fcc Al and diamond Ge.", "Our list of phases has no other structure of this formula, so none was compared."], "structure": {"cell": {"a": 5.472, "b": 3.852, "c": 7.786, "beta": 110.2}, "sites": [["Zr", "2e", 0.2069, 0.25, 0.4251], ["Zr", "2e", 0.7227, 0.25, 0.9317], ["Al", "2e", 0.6219, 0.25, 0.2899], ["Ge", "2e", 0.1335, 0.25, 0.7921]], "relaxed_in": "r²SCAN", "before_relaxation": {"source": "a calculated one from the Alexandria database", "space_group": "P2_1/m", "cell": {"a": 5.492, "b": 3.878, "c": 7.789, "beta": 110.31}, "sites": [["Zr", "2e", 0.2057, 0.25, 0.4245], ["Zr", "2e", 0.7227, 0.25, 0.9313], ["Al", "2e", 0.6204, 0.25, 0.2909], ["Ge", "2e", 0.1338, 0.25, 0.7923]]}}, "values": {"formation_energy_eV_per_atom": -0.763, "energy_above_hull_meV_per_atom": 24, "cohesive_energy_eV_per_atom": 5.48, "band_gap_eV": 0.0, "states_at_fermi_level_per_eV_per_atom": 0.44, "unenhanced_sommerfeld_coefficient_mJ_per_K2_per_mol_of_atoms": 1.04, "density_g_per_cm3": 6.08, "volume_Å3_per_atom": 19.25, "magnetic_order": "none", "dimensions_of_bonding": 3, "is_polar": false, "nearest_neighbours_Å": {"Al–Ge": 2.55, "Zr–Ge": 2.79}, "neighbours": {"Zr1": "3 Ge (2 at 2.80 and 1 at 3.02 Å), 4 Al (1 at 2.81, 2 at 2.84 and 1 at 3.00 Å) and 6 Zr (2 at 3.47, 2 at 3.51 and 2 at 3.57 Å)", "Zr2": "4 Ge (2 at 2.79, 1 at 2.81 and 1 at 3.03 Å), 3 Al (2 at 2.83 and 1 at 3.02 Å) and 6 Zr (2 at 3.44, 2 at 3.51 and 2 at 3.55 Å)", "Al": "2 Ge at 2.55 Å (98° apart) and 7 Zr at 2.81 to 3.02 Å", "Ge": "2 Al at 2.55 Å and 7 Zr at 2.79 to 3.03 Å"}, "shortest_distances_of_other_pairs_Å": {"Al–Al": 3.85, "Ge–Ge": 3.85}, "lowest_mixture_of_other_formulas": [{"formula": "Zr3Ge2", "space_group": "P4/mbm", "share_of_atoms": 0.625, "formation_energy_eV_per_atom": -0.894, "structure_is_by_analogy": true}, {"formula": "ZrAl2", "space_group": "P6_3/mmc", "share_of_atoms": 0.375, "formation_energy_eV_per_atom": -0.607, "structure_is_from": "the Materials Project"}], "energy_above_that_mixture_meV_per_atom": 24}, "notes_on_the_results": {"notes": ["The relaxed crystal is itself among the listed phases, one from Alexandria.", "No lower state came from starting with parallel spins."]}, "run_times": {"relaxation_and_ground_state": ["The learned potential PET-MAD, first guess at the structure, which DFT may not use (8 atoms): 9 s on 4 vCPUs (AMD EPYC).", "r²SCAN single point, 4 runs (8 atoms): from 11 s (240 k-points, light settings) to 18 s (240 k-points, spin-polarised, light settings) on 4 vCPUs (AMD EPYC), summing to 56 s.", "r²SCAN single point (8 atoms, 616 k-points): 9 s on 16 vCPUs (AMD EPYC).", "r²SCAN relaxation (8 atoms, 240 k-points, 5 steps): 9 s on 16 vCPUs (AMD EPYC).", "r²SCAN single point with band energies (8 atoms, 270 k-points, bands at 416 k-points): 23 s on 16 vCPUs (AMD EPYC).", "Together these used 15 vCPU-minutes."]}}